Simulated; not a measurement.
{"formula": "NbVSe4", "space_group": "P-6m2", "property": "magnetic moments under pressure", "method": {"name": "r²SCAN+rVV10, from cells of slightly less and more volume with the shape and atoms relaxed, at 0 K", "program": "dft", "known_error": "In our tests of r²SCAN on three strongly magnetic metals, the net moment's fall with pressure was within 12% of the measured one in two of them, but three times too small in YFe₂, and in 29 crystals whose d ln m/d ln V was 1 or more, another meta-GGA found no magnetic order in half, and typically differed by a factor of two in the rest."}, "notes": ["Its molecules, chains or layers are only weakly bound to one another, so the modulus, and any slope per GPa, is rough.", "The remaining notes are on the crystal's structure and ground state.", "Without a U, r²SCAN+rVV10 can turn an insulating sulfide or selenide with moments into a metal, as r²SCAN did GaV₄S₈ in our tests, though most such metals had no gap in HSE06 either.", "r²SCAN+rVV10 can give a metal moments that are too large, or that the real one lacks, and can choose the wrong order."], "caution": "The crystal's structure or ground state is in some doubt; see the notes after the results.", "structure": {"cell": {"a": 3.41, "c": 12.889}, "sites": [["Nb", "1a", 0, 0, 0], ["V", "1d", "1/3", "2/3", 0.5], ["Se", "2g", 0, 0, 0.3788], ["Se", "2h", "1/3", "2/3", 0.131]], "relaxed_in": "r²SCAN+rVV10", "starting_structure": "a calculated one from the Open Quantum Materials Database"}, "values": {"log_moment_slope_with_log_volume": 0.82, "hydrostatic_bulk_modulus_GPa": 34.9}, "ground_state": {"method": "r²SCAN+rVV10", "program": "dft", "energy_above_hull_meV_per_atom": 26, "magnetic_order": "ferromagnetic", "kind_of_order_is_decided_in_this_method": false}, "notes_on_the_results": {"notes": ["With 2% less and more volume (steps of 0.02 in ln V), and the shape and atoms relaxed, in the same magnetic order, the pressure changes by +0.77 and −0.62 GPa, which is a bulk modulus of 34.9 GPa. Each 1% of volume changes a by 0.14% and c by 0.71%.", "The integral of the spin density's size, which is 0.43 μB per atom, changes by −1.61% when squeezed and by +1.65% when stretched, so d ln m/d ln V is 0.82. The net moment changes by −0.020 and +0.022 μB per formula unit.", "The remaining notes are on the crystal's structure and ground state.", "The magnetic order is undecided, since the lowest states are too close to rank with confidence."]}, "run_times": {"this_property": ["r²SCAN+rVV10 relaxation in a fixed cell, 5 runs (6 atoms, 900 k-points, spin-polarised): from 16 s (1 step) to 52 s (4 steps) on 16 vCPUs (Intel Xeon), summing to 2.3 min."]}}